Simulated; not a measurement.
{"formula": "NaCu2O2", "space_group": "Pnma", "property": "electronic permittivity and Born charges", "method": {"name": "HSE06 perturbation theory, with the ions held, on the structure from r²SCAN, in its magnetic order and averaged over that order's domains", "program": "dft", "known_error": "In our tests of HSE06 on 15 magnetic insulators, beside four in which it gave no value or didn't finish, the electronic permittivity was typically 6% from the measured one, and no crystal's mean error was much over 10%, except in two compounds of Eu, whose values were 20 and 51% too high."}, "notes": ["The indices and the reflectance, at normal incidence, hold well below the gap and above the vibrations, and the polarisability is by Clausius and Mossotti's relation. A single permittivity is a mean over directions, and the single index and the reflectance follow from the mean electronic permittivity. The principal indices are listed lowest first, and the birefringence is their spread.", "Tensors have x along a and y in the plane of a and b, and a Born tensor is that of the atom at its site's listed position, with a row for each direction of the field. An element's sites are numbered in the structure's order.", "The structure's stability wasn't tested in HSE06.", "The remaining notes are on the crystal's structure and ground state.", "r²SCAN can choose the wrong magnetic order, or give one to a crystal that really has none."], "caution": "Some of these results are doubtful; see the notes after them.", "structure": {"cell": {"a": 6.137, "b": 2.929, "c": 13.158}, "sites": [["Na", "4c", 0.154, 0.25, 0.0767], ["Cu", "4c", 0.1057, 0.25, 0.7575], ["Cu", "4c", 0.1405, 0.25, 0.3877], ["O", "4c", 0.0714, 0.25, 0.6193], ["O", "4c", 0.1424, 0.25, 0.8971]], "relaxed_in": "r²SCAN", "starting_structure": "a calculated one from the Materials Project"}, "values": {"electronic_permittivity": 4.62, "refractive_index": 2.15, "principal_refractive_indices": [1.875, 2.162, 2.382], "birefringence": 0.507, "reflectance_below_the_gap": 0.133, "electronic_polarisability_Å3_per_formula_unit": 7.72, "electronic_permittivity_tensor": [[4.67, 0, 0], [0, 5.67, 0], [0, 0, 3.52]], "born_charges_e": [{"site": "Na", "mean": 1.18, "tensor": [[1.28, 0, -0.08], [0, 1.01, 0], [-0.08, 0, 1.25]]}, {"site": "Cu1", "mean": 0.5, "tensor": [[0.19, 0, 0.44], [0, 0.27, 0], [0.13, 0, 1.05]]}, {"site": "Cu2", "mean": 1.74, "tensor": [[1.65, 0, -0.03], [0, 2.75, 0], [-0.03, 0, 0.82]]}, {"site": "O1", "mean": -1.73, "tensor": [[-1.56, 0, -0.13], [0, -2.01, 0], [0.04, 0, -1.61]]}, {"site": "O2", "mean": -1.7, "tensor": [[-1.56, 0, -0.09], [0, -2.02, 0], [0.09, 0, -1.51]]}]}, "ground_state": {"method": "r²SCAN", "program": "dft", "energy_above_hull_meV_per_atom": 0, "magnetic_order": "antiferromagnetic"}, "notes_on_the_results": {"notes": ["Those differ slightly, which adds to the error of any difference between the runs, and can by itself fail a check.", "The field's k-mesh was a little too coarse. So HSE06's response is corrected by half of the change that PBEsol+U shows from that mesh to a converged one, since HSE06's electronic permittivity changed by about that share in our tests. Uncorrected, the mean electronic permittivity is 4.60.", "Where the gap without exact exchange is narrow or closed, as it is here, HSE06's electronic permittivity can be far off.", "The remaining notes are on the crystal's structure and ground state.", "A non-collinear magnetic order, of which none was calculated, is likely to be lower.", "Without a U, the gap in r²SCAN of a compound with moments on an open d shell can be several times too narrow."]}, "run_times": {"this_property": ["HSE06 single point (80 atoms, 8 k-points, spin-polarised): 7.4 min on 16 vCPUs (AMD EPYC).", "HSE06 DFPT permittivity and Born charges with their ground state (80 atoms, 8 k-points, spin-polarised): 6.8 h on 32 vCPUs (Intel Xeon).", "PBEsol+U single point, 3 runs (80 atoms, spin-polarised): from 24 s (12 k-points) to 68 s (48 k-points) on 16 vCPUs (AMD EPYC), summing to 2.0 min.", "PBEsol+U search for the lowest filling of the orbitals (80 atoms, 4 k-points, spin-polarised, light settings): 85 s on 4 vCPUs (AMD EPYC).", "PBEsol+U single point with band energies, 2 runs (80 atoms, 48 k-points, spin-polarised): 93 s (bands at 16 k-points) and 2.6 min (bands at 49 k-points) on 16 vCPUs (AMD EPYC).", "PBEsol+U DFPT permittivity and Born charges with their ground state (80 atoms, 8 k-points, spin-polarised): 40 min on 32 vCPUs (AMD EPYC).", "PBEsol+U DFPT permittivity and Born charges with their ground state (80 atoms, 18 k-points, further k-points of its own for the field's response, spin-polarised): 6.4 min on 16 vCPUs (AMD EPYC).", "Together these used 245 vCPU-hours."]}}